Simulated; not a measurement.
{"formula": "GaTe", "space_group": "C2/m", "property": "the optical frequencies, with the atoms that move in each", "method": {"name": "lattice dynamics at Γ, starting from the crystal as relaxed in optB88-vdW", "program": "VASP 6.6.1", "run_in": "optB88-vdW", "as_run": ["VASP calculated the vibrations at Γ from displacements in optB88-vdW, for the relaxed crystal."], "in_general": "The harmonic frequencies at the zone centre of the primitive cell are calculated in the ground state's own method and magnetic order, for a metal or an insulator. They leave out the longitudinal shift, anharmonicity and the rest of the zone, so they can't show that a crystal is stable. Against 15 or more crystals' measurements, r²SCAN's and HSE06's highest frequency was typically 2 or 3% off, more if soft. Our DFT code gives the force constants, or VASP the forces on displaced atoms, from which our own scripts take them. The scripts impose the crystal's symmetry and the acoustic sum rule, and find the modes."}, "notes": ["VASP calculated the vibrations at Γ from displacements in optB88-vdW, for the relaxed crystal."], "values": {"lowest_optical_vibration_at_Γ_in_cm⁻¹": 39, "highest_vibration_at_Γ_without_the_longitudinal_shift_in_cm⁻¹": 267}, "structure": {"cell": {"a": 17.569, "b": 4.155, "c": 10.579, "beta": 103.84}, "sites": [["Ga", "4i", 0.0632, 0, 0.082], ["Ga", "4i", 0.2598, 0, 0.7011], ["Ga", "4i", 0.3639, 0, 0.5819], ["Te", "4i", 0.0385, 0, 0.3279], ["Te", "4i", 0.3416, 0, 0.3212], ["Te", "4i", 0.3431, 0, 0.9516]], "relaxed_in": "optB88-vdW", "starting_structure": "a measured one from the Crystallography Open Database"}, "notes_on_the_results": {"notes": ["Optical vibrations at Γ in cm⁻¹, each with the element that has the largest share of its kinetic energy: 39 (63% Te), 39 (63% Te), 39 (64% Te), 48 (64% Te), 49 (71% Te), 53 (62% Te), 60 (64% Te), 62 (61% Te), 64 (61% Te), 71 (65% Te), 85 (56% Te), 87 (82% Te), 100 (94% Te), 107 (96% Te), 107 (92% Te), 129 (52% Te), 139 (59% Te), 147 (58% Ga), 152 (65% Ga), 154 (63% Ga), 158 (62% Ga), 158 (63% Ga), 163 (64% Ga), 163 (64% Ga), 167 (71% Ga), 184 (71% Ga), 192 (69% Ga), 197 (75% Ga), 199 (73% Ga), 202 (81% Ga), 250 (96% Ga), 259 (95% Ga), 267 (93% Ga). In a polar crystal these are the transverse frequencies.", "Each element's frequency in cm⁻¹, if one of its atoms moved in every primitive cell, all in step, with the other atoms held, as a root mean square over sites and directions: Ga 165 and Te 108. The root mean square of all the frequencies at Γ, with the three acoustic ones as zero, is 140 cm⁻¹."]}, "run_times": {"this_calculation": ["VASP, optB88-vdW forces in one displaced cell for Γ phonons, 48 runs (12 atoms): from 2.1 min (120 k-points) to 18 min (480 k-points) on 16 vCPUs, summing to 5.8 h."]}}